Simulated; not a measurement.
{"material": "amorphous Nb₀.₈Si₀.₂O₂.₀₆N₀.₂₃ on GaN", "family": "amorphous insulators on GaN and silicon carbide", "design": {"channel": "GaN", "host": "Nb", "guest": "Si", "share": 0.2, "nitrogen": 0.1}, "what": "one periodic stack of amorphous Nb₀.₈Si₀.₂O₂.₀₆N₀.₂₃ and GaN(0001), with two interfaces", "formula": "Ga120Nb27H18N129O77Si7", "method": "Quenched from the melt with the learned potential PET-MAD, and partly relaxed in r²SCAN with the channel's inner planes held. The barriers use this stack's line-up, HSE06 edges for the channel, and dielectric-dependent PBE0 edges for the vibrating glass. The channel is two mirrored halves, whose backs are capped with hydrogen and face each other across a gap.", "check_against_measurements": {"summary": "Barriers for holes were compared with 18 photoemission values from three groups, mostly of simple oxides on GaN. A change of insulator within one group's values was 0.63 eV off, against 1.03 eV for predicting no change, but among the metal oxides alone it was hardly better than predicting no change. Barriers for electrons failed the same check (1.6 eV off, no better than no change), and oxynitrides, the interface's own dipole and the other properties are unchecked.", "properties": {"barrier for holes": {"bar": "missed, with an error in a change of 0.63 eV, where 0.5 was allowed and predicting no change gives 1.03", "least_change_taken_as_resolved": "0.65 eV"}}, "failed": {"barrier for electrons": "an error in a change of 1.63 eV, against a bar of 0.50 and 1.60 for predicting no change"}}, "known_limit": "Against 12 measured cases on GaN and SiC, ten of this method's conduction edges were within about 0.8 eV, as often high as low. MgO's was about 3 eV too low, and that of an oxide of Al and Ti 1.5 eV too high. So a change in the barrier for electrons between insulators was no better than predicting none.", "caveats": ["By our own rule, a cell is partly crystallised if its cations' strongest Bragg peak is over half a perfect crystal's. Glassy ones have 0.15 to 0.4 of it, and some lie between.", "The hybrid's gaps of these glasses can miss those of real films by about 2 eV either way. Silica's is 9.9 eV against a measured 8.9 (Afanas'ev and Stesmans, 2000), and MgO's barriers on GaN are 2.3 eV for holes and 0.1 for electrons, against a measured 1.2 and 2.8 (Supardan and colleagues, 2019)."], "quench_ps": 13.8, "partly_crystallised": false, "strongest_bragg_peak_of_the_cations": 0.254, "barriers_ev": {"electrons": 0.687, "holes": 1.0}, "r2scan_gap_at_one_k_point_ev": 2.21, "largest_force_left_ev_angstrom": 0.125, "structure_from_learned_potential": {"lattice_angstrom": [[9.567, 5.524, 0.0], [-9.567, 5.524, 0.0], [0.0, 0.0, 48.929]], "sites_fractional": [["Ga", 0.0026, 0.5035, 0.5698], ["Ga", 0.1718, 0.8364, 0.5722], ["Ga", 0.0081, 0.003, 0.5747], ["Ga", 0.1725, 0.3401, 0.574], ["Ga", 0.3365, 0.6713, 0.5716], ["Ga", 0.3365, 0.1755, 0.5748], ["Ga", 0.5048, 0.505, 0.5752], ["Ga", 0.6729, 0.8363, 0.5726], ["Ga", 0.511, 0.007, 0.5757], ["Ga", 0.6696, 0.3393, 0.5729], ["Ga", 0.84, 0.6697, 0.5727], ["Ga", 0.8423, 0.169, 0.5742], ["N", 0.1711, 0.6704, 0.5588], ["N", 0.3422, 0.0081, 0.5628], ["N", 0.1695, 0.1716, 0.5609], ["N", 0.3381, 0.5044, 0.5602], ["N", 0.5063, 0.8403, 0.5604], ["N", 0.5017, 0.3382, 0.5604], ["N", 0.6716, 0.6687, 0.5609], ["N", 0.8408, 0.0018, 0.5607], ["N", 0.6747, 0.1727, 0.5613], ["N", 0.8349, 0.5021, 0.559], ["N", 0.0058, 0.838, 0.5598], ["N", 0.0048, 0.3356, 0.5597], ["Ga", 0.1675, 0.6673, 0.5194], ["Ga", 0.3355, 0.002, 0.5213], ["Ga", 0.1668, 0.1672, 0.5209], ["Ga", 0.3339, 0.5, 0.5205], ["Ga", 0.5011, 0.835, 0.5204], ["Ga", 0.4997, 0.3341, 0.5207], ["Ga", 0.6668, 0.6662, 0.5207], ["Ga", 0.8349, 0.0003, 0.5207], ["Ga", 0.668, 0.1675, 0.521], ["Ga", 0.8327, 0.5001, 0.5197], ["Ga", 0.0005, 0.8343, 0.5203], ["Ga", 0.0006, 0.3327, 0.5201], ["N", 0.0, 0.5, 0.5073], ["N", 0.1667, 0.8333, 0.5073], ["N", 0.0, 0.0, 0.5073], ["N", 0.1667, 0.3333, 0.5073], ["N", 0.3333, 0.6667, 0.5073], ["N", 0.3333, 0.1667, 0.5073], ["N", 0.5, 0.5, 0.5073], ["N", 0.6667, 0.8333, 0.5073], ["N", 0.5, 0.0, 0.5073], ["N", 0.6667, 0.3333, 0.5073], ["N", 0.8333, 0.6667, 0.5073], ["N", 0.8333, 0.1667, 0.5073], ["Ga", 0.0, 0.5, 0.4673], ["Ga", 0.1667, 0.8333, 0.4673], ["Ga", 0.0, 0.0, 0.4673], ["Ga", 0.1667, 0.3333, 0.4673], ["Ga", 0.3333, 0.6667, 0.4673], ["Ga", 0.3333, 0.1667, 0.4673], ["Ga", 0.5, 0.5, 0.4673], ["Ga", 0.6667, 0.8333, 0.4673], ["Ga", 0.5, 0.0, 0.4673], ["Ga", 0.6667, 0.3333, 0.4673], ["Ga", 0.8333, 0.6667, 0.4673], ["Ga", 0.8333, 0.1667, 0.4673], ["N", 0.1667, 0.6667, 0.4542], ["N", 0.3333, 1.0, 0.4542], ["N", 0.1667, 0.1667, 0.4542], ["N", 0.3333, 0.5, 0.4542], ["N", 0.5, 0.8333, 0.4542], ["N", 0.5, 0.3333, 0.4542], ["N", 0.6667, 0.6667, 0.4542], ["N", 0.8333, 1.0, 0.4542], ["N", 0.6667, 0.1667, 0.4542], ["N", 0.8333, 0.5, 0.4542], ["N", 0.0, 0.8333, 0.4542], ["N", 1.0, 0.3333, 0.4542], ["Ga", 0.1667, 0.6667, 0.4142], ["Ga", 0.3333, 1.0, 0.4142], ["Ga", 0.1667, 0.1667, 0.4142], ["Ga", 0.3333, 0.5, 0.4142], ["Ga", 0.5, 0.8333, 0.4142], ["Ga", 0.5, 0.3333, 0.4142], ["Ga", 0.6667, 0.6667, 0.4142], ["Ga", 0.8333, 1.0, 0.4142], ["Ga", 0.6667, 0.1667, 0.4142], ["Ga", 0.8333, 0.5, 0.4142], ["Ga", 0.0, 0.8333, 0.4142], ["Ga", 1.0, 0.3333, 0.4142], ["N", 0.0, 0.5, 0.4011], ["N", 0.1667, 0.8333, 0.4011], ["N", 0.0, 0.0, 0.4011], ["N", 0.1667, 0.3333, 0.4011], ["N", 0.3333, 0.6667, 0.4011], ["N", 0.3333, 0.1667, 0.4011], ["N", 0.5, 0.5, 0.4011], ["N", 0.6667, 0.8333, 0.4011], ["N", 0.5, 0.0, 0.4011], ["N", 0.6667, 0.3333, 0.4011], ["N", 0.8333, 0.6667, 0.4011], ["N", 0.8333, 0.1667, 0.4011], ["Ga", 0.0, 0.5, 0.3611], ["Ga", 0.1667, 0.8333, 0.3611], ["Ga", 0.0, 0.0, 0.3611], ["Ga", 0.1667, 0.3333, 0.3611], ["Ga", 0.3333, 0.6667, 0.3611], ["Ga", 0.3333, 0.1667, 0.3611], ["Ga", 0.5, 0.5, 0.3611], ["Ga", 0.6667, 0.8333, 0.3611], ["Ga", 0.5, 0.0, 0.3611], ["Ga", 0.6667, 0.3333, 0.3611], ["Ga", 0.8333, 0.6667, 0.3611], ["Ga", 0.8333, 0.1667, 0.3611], ["N", 0.1667, 0.6667, 0.348], ["N", 0.3333, 1.0, 0.348], ["N", 0.1667, 0.1667, 0.348], ["N", 0.3333, 0.5, 0.348], ["N", 0.5, 0.8333, 0.348], ["N", 0.5, 0.3333, 0.348], ["N", 0.6667, 0.6667, 0.348], ["N", 0.8333, 1.0, 0.348], ["N", 0.6667, 0.1667, 0.348], ["N", 0.8333, 0.5, 0.348], ["N", 0.0, 0.8333, 0.348], ["N", 1.0, 0.3333, 0.348], ["H", 0.3333, 1.0, 0.3272], ["H", 0.1667, 0.1667, 0.3272], ["H", 0.3333, 0.5, 0.3272], ["H", 0.5, 0.8333, 0.3272], ["H", 0.6667, 0.6667, 0.3272], ["H", 0.6667, 0.1667, 0.3272], ["H", 0.8333, 0.5, 0.3272], ["H", 0.0, 0.8333, 0.3272], ["H", 1.0, 0.3333, 0.3272], ["Ga", 0.9978, 0.4964, 1.0], ["Ga", 0.1668, 0.8304, 0.001], ["Ga", 0.9985, 0.999, 0.0041], ["Ga", 0.1618, 0.3286, 0.0007], ["Ga", 0.3294, 0.6608, 0.0003], ["Ga", 0.3309, 0.167, 0.0005], ["Ga", 0.5001, 0.4964, 0.0002], ["Ga", 0.6608, 0.8278, 0.0007], ["Ga", 0.4978, 0.9966, 0.9999], ["Ga", 0.6669, 0.3338, 0.0008], ["Ga", 0.8361, 0.6669, 0.9985], ["Ga", 0.8284, 0.1663, 0.9991], ["N", 0.1644, 0.6614, 0.0136], ["N", 0.3324, 0.0009, 0.0129], ["N", 0.1658, 0.167, 0.0145], ["N", 0.3324, 0.4963, 0.0128], ["N", 0.495, 0.8284, 0.0137], ["N", 0.4996, 0.3321, 0.0131], ["N", 0.6677, 0.6634, 0.0126], ["N", 0.8264, 0.9978, 0.0126], ["N", 0.6611, 0.163, 0.0133], ["N", 0.8353, 0.5027, 0.0134], ["N", 0.0008, 0.8308, 0.0138], ["N", 0.9965, 0.3289, 0.0136], ["Ga", 0.1662, 0.6655, 0.0532], ["Ga", 0.3336, 0.0004, 0.0529], ["Ga", 0.1675, 0.1676, 0.0538], ["Ga", 0.3334, 0.4999, 0.0529], ["Ga", 0.4991, 0.8328, 0.0532], ["Ga", 0.5003, 0.3334, 0.053], ["Ga", 0.6675, 0.6661, 0.0527], ["Ga", 0.8315, 0.0003, 0.053], ["Ga", 0.6658, 0.166, 0.0529], ["Ga", 0.8342, 0.501, 0.0529], ["Ga", 0.9999, 0.8317, 0.0534], ["Ga", 0.9994, 0.3327, 0.0531], ["N", 0.0, 0.5, 0.0662], ["N", 0.1667, 0.8333, 0.0662], ["N", 0.0, 0.0, 0.0662], ["N", 0.1667, 0.3333, 0.0662], ["N", 0.3333, 0.6667, 0.0662], ["N", 0.3333, 0.1667, 0.0662], ["N", 0.5, 0.5, 0.0662], ["N", 0.6667, 0.8333, 0.0662], ["N", 0.5, 0.0, 0.0662], ["N", 0.6667, 0.3333, 0.0662], ["N", 0.8333, 0.6667, 0.0662], ["N", 0.8333, 0.1667, 0.0662], ["Ga", 0.0, 0.5, 0.1062], ["Ga", 0.1667, 0.8333, 0.1062], ["Ga", 0.0, 0.0, 0.1062], ["Ga", 0.1667, 0.3333, 0.1062], ["Ga", 0.3333, 0.6667, 0.1062], ["Ga", 0.3333, 0.1667, 0.1062], ["Ga", 0.5, 0.5, 0.1062], ["Ga", 0.6667, 0.8333, 0.1062], ["Ga", 0.5, 0.0, 0.1062], ["Ga", 0.6667, 0.3333, 0.1062], ["Ga", 0.8333, 0.6667, 0.1062], ["Ga", 0.8333, 0.1667, 0.1062], ["N", 0.1667, 0.6667, 0.1192], ["N", 0.3333, 1.0, 0.1192], ["N", 0.1667, 0.1667, 0.1192], ["N", 0.3333, 0.5, 0.1192], ["N", 0.5, 0.8333, 0.1192], ["N", 0.5, 0.3333, 0.1192], ["N", 0.6667, 0.6667, 0.1192], ["N", 0.8333, 1.0, 0.1192], ["N", 0.6667, 0.1667, 0.1192], ["N", 0.8333, 0.5, 0.1192], ["N", 0.0, 0.8333, 0.1192], ["N", 1.0, 0.3333, 0.1192], ["Ga", 0.1667, 0.6667, 0.1592], ["Ga", 0.3333, 1.0, 0.1592], ["Ga", 0.1667, 0.1667, 0.1592], ["Ga", 0.3333, 0.5, 0.1592], ["Ga", 0.5, 0.8333, 0.1592], ["Ga", 0.5, 0.3333, 0.1592], ["Ga", 0.6667, 0.6667, 0.1592], ["Ga", 0.8333, 1.0, 0.1592], ["Ga", 0.6667, 0.1667, 0.1592], ["Ga", 0.8333, 0.5, 0.1592], ["Ga", 0.0, 0.8333, 0.1592], ["Ga", 1.0, 0.3333, 0.1592], ["N", 0.0, 0.5, 0.1723], ["N", 0.1667, 0.8333, 0.1723], ["N", 0.0, 0.0, 0.1723], ["N", 0.1667, 0.3333, 0.1723], ["N", 0.3333, 0.6667, 0.1723], ["N", 0.3333, 0.1667, 0.1723], ["N", 0.5, 0.5, 0.1723], ["N", 0.6667, 0.8333, 0.1723], ["N", 0.5, 0.0, 0.1723], ["N", 0.6667, 0.3333, 0.1723], ["N", 0.8333, 0.6667, 0.1723], ["N", 0.8333, 0.1667, 0.1723], ["Ga", 0.0, 0.5, 0.2123], ["Ga", 0.1667, 0.8333, 0.2123], ["Ga", 0.0, 0.0, 0.2123], ["Ga", 0.1667, 0.3333, 0.2123], ["Ga", 0.3333, 0.6667, 0.2123], ["Ga", 0.3333, 0.1667, 0.2123], ["Ga", 0.5, 0.5, 0.2123], ["Ga", 0.6667, 0.8333, 0.2123], ["Ga", 0.5, 0.0, 0.2123], ["Ga", 0.6667, 0.3333, 0.2123], ["Ga", 0.8333, 0.6667, 0.2123], ["Ga", 0.8333, 0.1667, 0.2123], ["N", 0.1667, 0.6667, 0.2254], ["N", 0.3333, 1.0, 0.2254], ["N", 0.1667, 0.1667, 0.2254], ["N", 0.3333, 0.5, 0.2254], ["N", 0.5, 0.8333, 0.2254], ["N", 0.5, 0.3333, 0.2254], ["N", 0.6667, 0.6667, 0.2254], ["N", 0.8333, 1.0, 0.2254], ["N", 0.6667, 0.1667, 0.2254], ["N", 0.8333, 0.5, 0.2254], ["N", 0.0, 0.8333, 0.2254], ["N", 1.0, 0.3333, 0.2254], ["H", 0.3333, 1.0, 0.2463], ["H", 0.1667, 0.1667, 0.2463], ["H", 0.3333, 0.5, 0.2463], ["H", 0.5, 0.8333, 0.2463], ["H", 0.6667, 0.6667, 0.2463], ["H", 0.6667, 0.1667, 0.2463], ["H", 0.8333, 0.5, 0.2463], ["H", 0.0, 0.8333, 0.2463], ["H", 1.0, 0.3333, 0.2463], ["O", 0.9754, 0.6472, 0.7671], ["Nb", 0.6799, 0.37, 0.6465], ["Nb", 0.4846, 0.6394, 0.9419], ["O", 0.3161, 0.2853, 0.8004], ["Nb", 0.1115, 0.0126, 0.6473], ["O", 0.0418, 0.3504, 0.6666], ["O", 0.8371, 0.5988, 0.8195], ["O", 0.469, 0.6072, 0.8617], ["O", 0.8613, 0.1827, 0.8703], ["O", 0.2492, 0.8953, 0.8176], ["O", 0.3263, 0.2156, 0.6118], ["Nb", 0.8432, 0.5165, 0.7849], ["O", 0.0608, 0.2602, 0.8107], ["O", 0.3584, 0.841, 0.9189], ["Si", 0.6017, 0.4549, 0.7347], ["Nb", 0.6279, 0.9961, 0.8467], ["Nb", 0.925, 0.2917, 0.8283], ["O", 0.9603, 0.9766, 0.6693], ["O", 0.2319, 0.473, 0.7096], ["Si", 0.3991, 0.9876, 0.8013], ["O", 0.7873, 0.0844, 0.6664], ["O", 0.5356, 0.1613, 0.9231], ["O", 0.3206, 0.1981, 0.9637], ["N", 0.4894, 0.9263, 0.8213], ["N", 0.9791, 0.544, 0.706], ["Nb", 0.9927, 0.3448, 0.6282], ["O", 0.1648, 0.8073, 0.6093], ["O", 0.4702, 0.949, 0.963], ["O", 0.099, 0.1393, 0.9218], ["O", 0.5689, 0.9155, 0.7285], ["O", 0.1225, 0.92, 0.9199], ["O", 0.3359, 0.2153, 0.9049], ["O", 0.1172, 0.6037, 0.6531], ["Nb", 0.2814, 0.5277, 0.8491], ["N", 0.5014, 0.0001, 0.8737], ["N", 0.8068, 0.5504, 0.6616], ["O", 0.701, 0.3621, 0.9644], ["O", 0.079, 0.4075, 0.8576], ["O", 0.65, 0.366, 0.6096], ["O", 0.2819, 0.5081, 0.811], ["Nb", 0.9153, 0.1058, 0.9011], ["O", 0.1876, 0.8168, 0.9639], ["O", 0.9109, 0.3982, 0.7988], ["Nb", 0.3295, 0.5164, 0.7414], ["Nb", 0.1408, 0.5676, 0.6894], ["N", 0.8716, 0.1617, 0.6129], ["O", 0.7674, 0.1263, 0.8205], ["O", 0.4993, 0.3124, 0.7185], ["O", 0.0042, 0.0032, 0.9671], ["Si", 0.3227, 0.8187, 0.9512], ["O", 0.8069, 0.1903, 0.9626], ["O", 0.346, 0.6785, 0.7525], ["O", 0.0001, 0.4986, 0.6077], ["Si", 0.2156, 0.3501, 0.7973], ["O", 0.9898, 0.1641, 0.7146], ["O", 0.4858, 0.4945, 0.9614], ["O", 0.045, 0.9973, 0.6119], ["Nb", 0.0197, 0.6841, 0.6311], ["O", 0.672, 0.8421, 0.6108], ["O", 0.7233, 0.6582, 0.8698], ["O", 0.7289, 0.0447, 0.9138], ["O", 0.4794, 0.343, 0.6599], ["Nb", 0.4642, 0.6712, 0.633], ["O", 0.2907, 0.0655, 0.6659], ["Nb", 0.3982, 0.2624, 0.8343], ["Nb", 0.6909, 0.0001, 0.6328], ["O", 0.6004, 0.2045, 0.6731], ["O", 0.1627, 0.8739, 0.8736], ["O", 0.3509, 0.5262, 0.6564], ["O", 0.8744, 0.6665, 0.6093], ["O", 0.6732, 0.4403, 0.7631], ["O", 0.103, 0.5467, 0.9067], ["O", 0.8583, 0.9095, 0.9158], ["Nb", 0.9366, 0.4066, 0.8879], ["O", 0.8186, 0.3263, 0.6434], ["O", 0.2058, 0.3757, 0.765], ["O", 0.7358, 0.5567, 0.7154], ["O", 0.8103, 0.3448, 0.9176], ["O", 0.5083, 0.5282, 0.7412], ["O", 0.3178, 0.4668, 0.922], ["Nb", 0.976, 0.1551, 0.6798], ["O", 0.3956, 0.0247, 0.7141], ["O", 0.0587, 0.821, 0.6573], ["N", 0.2722, 0.6901, 0.8555], ["N", 0.4839, 0.5195, 0.6137], ["Nb", 0.1772, 0.047, 0.8887], ["O", 0.3514, 0.6951, 0.6093], ["Si", 0.6146, 0.7132, 0.8758], ["O", 0.312, 0.1071, 0.8566], ["Nb", 0.7704, 0.5289, 0.8548], ["O", 0.8634, 0.7081, 0.961], ["O", 0.6117, 0.7804, 0.964], ["O", 0.5662, 0.0334, 0.6134], ["Nb", 0.9619, 0.8734, 0.9405], ["O", 0.1702, 0.3626, 0.6124], ["Nb", 0.3502, 0.3594, 0.6358], ["Si", 0.817, 0.3335, 0.9511], ["O", 0.0278, 0.0598, 0.8742], ["O", 0.833, 0.3788, 0.851], ["O", 0.3085, 0.347, 0.8511], ["Nb", 0.4003, 0.871, 0.7339], ["O", 0.392, 0.9483, 0.7694], ["O", 0.8939, 0.5597, 0.884], ["O", 0.0088, 0.2974, 0.9136], ["O", 0.2762, 0.7383, 0.7039], ["Nb", 0.3074, 0.8735, 0.8536], ["Nb", 0.2766, 0.2774, 0.9352], ["Nb", 0.5414, 0.0161, 0.9138], ["O", 0.1636, 0.3374, 0.9625], ["Nb", 0.1395, 0.478, 0.9396], ["O", 0.677, 0.8661, 0.862], ["Nb", 0.4389, 0.1686, 0.6899], ["Si", 0.8467, 0.5557, 0.6943], ["N", 0.3133, 0.6551, 0.9585], ["O", 0.5596, 0.836, 0.6547], ["O", 0.586, 0.3857, 0.8482], ["O", 0.4559, 0.1506, 0.809], ["O", 0.1667, 0.2099, 0.658], ["O", 0.58, 0.7087, 0.9084], ["N", 0.9897, 0.4635, 0.9611]]}, "structure_after_r2scan": {"lattice_angstrom": [[9.567, 5.524, 0.0], [-9.567, 5.524, 0.0], [0.0, 0.0, 48.929]], "sites_fractional": [["Ga", 0.0005, 0.5016, 0.5701], ["Ga", 0.169, 0.8349, 0.5726], ["Ga", 0.0057, 0.0018, 0.5749], ["Ga", 0.1694, 0.3385, 0.5742], ["Ga", 0.3349, 0.6704, 0.5717], ["Ga", 0.3344, 0.1752, 0.5746], ["Ga", 0.5025, 0.504, 0.5752], ["Ga", 0.6706, 0.8358, 0.573], ["Ga", 0.5087, 0.0062, 0.5755], ["Ga", 0.6675, 0.3381, 0.5726], ["Ga", 0.8378, 0.6684, 0.5728], ["Ga", 0.8394, 0.1667, 0.5736], ["N", 0.169, 0.6691, 0.5591], ["N", 0.3395, 0.0069, 0.5629], ["N", 0.1669, 0.1704, 0.5608], ["N", 0.3359, 0.5033, 0.5603], ["N", 0.5043, 0.8395, 0.5604], ["N", 0.5, 0.3377, 0.5603], ["N", 0.6698, 0.6684, 0.561], ["N", 0.8386, 0.9996, 0.5605], ["N", 0.6724, 0.1716, 0.561], ["N", 0.8335, 0.5012, 0.559], ["N", 0.0039, 0.8371, 0.5599], ["N", 0.0028, 0.3346, 0.5596], ["Ga", 0.1672, 0.6671, 0.5197], ["Ga", 0.335, 0.0018, 0.5214], ["Ga", 0.1663, 0.1671, 0.5209], ["Ga", 0.3336, 0.4998, 0.5206], ["Ga", 0.501, 0.8349, 0.5205], ["Ga", 0.4995, 0.3342, 0.5206], ["Ga", 0.6666, 0.6664, 0.5208], ["Ga", 0.8346, 0.9999, 0.5206], ["Ga", 0.6675, 0.1673, 0.5209], ["Ga", 0.8327, 0.5, 0.5197], ["Ga", 0.0002, 0.8342, 0.5204], ["Ga", 0.0006, 0.3328, 0.5201], ["N", 0.0, 0.5, 0.5073], ["N", 0.1667, 0.8333, 0.5073], ["N", 0.0, 0.0, 0.5073], ["N", 0.1667, 0.3333, 0.5073], ["N", 0.3333, 0.6667, 0.5073], ["N", 0.3333, 0.1667, 0.5073], ["N", 0.5, 0.5, 0.5073], ["N", 0.6667, 0.8333, 0.5073], ["N", 0.5, 0.0, 0.5073], ["N", 0.6667, 0.3333, 0.5073], ["N", 0.8333, 0.6667, 0.5073], ["N", 0.8333, 0.1667, 0.5073], ["Ga", 0.0, 0.5, 0.4673], ["Ga", 0.1667, 0.8333, 0.4673], ["Ga", 0.0, 0.0, 0.4673], ["Ga", 0.1667, 0.3333, 0.4673], ["Ga", 0.3333, 0.6667, 0.4673], ["Ga", 0.3333, 0.1667, 0.4673], ["Ga", 0.5, 0.5, 0.4673], ["Ga", 0.6667, 0.8333, 0.4673], ["Ga", 0.5, 0.0, 0.4673], ["Ga", 0.6667, 0.3333, 0.4673], ["Ga", 0.8333, 0.6667, 0.4673], ["Ga", 0.8333, 0.1667, 0.4673], ["N", 0.1667, 0.6667, 0.4542], ["N", 0.3333, 1.0, 0.4542], ["N", 0.1667, 0.1667, 0.4542], ["N", 0.3333, 0.5, 0.4542], ["N", 0.5, 0.8333, 0.4542], ["N", 0.5, 0.3333, 0.4542], ["N", 0.6667, 0.6667, 0.4542], ["N", 0.8333, 1.0, 0.4542], ["N", 0.6667, 0.1667, 0.4542], ["N", 0.8333, 0.5, 0.4542], ["N", 0.0, 0.8333, 0.4542], ["N", 1.0, 0.3333, 0.4542], ["Ga", 0.1667, 0.6667, 0.4142], ["Ga", 0.3333, 1.0, 0.4142], ["Ga", 0.1667, 0.1667, 0.4142], ["Ga", 0.3333, 0.5, 0.4142], ["Ga", 0.5, 0.8333, 0.4142], ["Ga", 0.5, 0.3333, 0.4142], ["Ga", 0.6667, 0.6667, 0.4142], ["Ga", 0.8333, 1.0, 0.4142], ["Ga", 0.6667, 0.1667, 0.4142], ["Ga", 0.8333, 0.5, 0.4142], ["Ga", 0.0, 0.8333, 0.4142], ["Ga", 1.0, 0.3333, 0.4142], ["N", 0.0, 0.5, 0.4011], ["N", 0.1667, 0.8333, 0.4011], ["N", 0.0, 0.0, 0.4011], ["N", 0.1667, 0.3333, 0.4011], ["N", 0.3333, 0.6667, 0.4011], ["N", 0.3333, 0.1667, 0.4011], ["N", 0.5, 0.5, 0.4011], ["N", 0.6667, 0.8333, 0.4011], ["N", 0.5, 0.0, 0.4011], ["N", 0.6667, 0.3333, 0.4011], ["N", 0.8333, 0.6667, 0.4011], ["N", 0.8333, 0.1667, 0.4011], ["Ga", 0.0, 0.5, 0.3611], ["Ga", 0.1667, 0.8333, 0.3611], ["Ga", 0.0, 0.0, 0.3611], ["Ga", 0.1667, 0.3333, 0.3611], ["Ga", 0.3333, 0.6667, 0.3611], ["Ga", 0.3333, 0.1667, 0.3611], ["Ga", 0.5, 0.5, 0.3611], ["Ga", 0.6667, 0.8333, 0.3611], ["Ga", 0.5, 0.0, 0.3611], ["Ga", 0.6667, 0.3333, 0.3611], ["Ga", 0.8333, 0.6667, 0.3611], ["Ga", 0.8333, 0.1667, 0.3611], ["N", 0.1667, 0.6667, 0.348], ["N", 0.3333, 1.0, 0.348], ["N", 0.1667, 0.1667, 0.348], ["N", 0.3333, 0.5, 0.348], ["N", 0.5, 0.8333, 0.348], ["N", 0.5, 0.3333, 0.348], ["N", 0.6667, 0.6667, 0.348], ["N", 0.8333, 1.0, 0.348], ["N", 0.6667, 0.1667, 0.348], ["N", 0.8333, 0.5, 0.348], ["N", 0.0, 0.8333, 0.348], ["N", 1.0, 0.3333, 0.348], ["H", 0.3333, 1.0, 0.3272], ["H", 0.1667, 0.1667, 0.3272], ["H", 0.3333, 0.5, 0.3272], ["H", 0.5, 0.8333, 0.3272], ["H", 0.6667, 0.6667, 0.3272], ["H", 0.6667, 0.1667, 0.3272], ["H", 0.8333, 0.5, 0.3272], ["H", 0.0, 0.8333, 0.3272], ["H", 1.0, 0.3333, 0.3272], ["Ga", 0.9969, 0.495, 0.9993], ["Ga", 0.1659, 0.8297, 0.0007], ["Ga", 0.9974, 0.9976, 0.0038], ["Ga", 0.1599, 0.3268, 0.0002], ["Ga", 0.3279, 0.6592, 0.9999], ["Ga", 0.3299, 0.1664, 0.0], ["Ga", 0.4999, 0.4964, 0.0006], ["Ga", 0.6591, 0.827, 0.0001], ["Ga", 0.4967, 0.9957, 0.9995], ["Ga", 0.6665, 0.3332, 0.0002], ["Ga", 0.8352, 0.6668, 0.9984], ["Ga", 0.8278, 0.1656, 0.9989], ["N", 0.1634, 0.6604, 0.0133], ["N", 0.3319, 0.0006, 0.0126], ["N", 0.1651, 0.166, 0.0142], ["N", 0.3307, 0.4949, 0.0127], ["N", 0.4937, 0.8274, 0.0134], ["N", 0.499, 0.331, 0.0129], ["N", 0.6673, 0.664, 0.0126], ["N", 0.8255, 0.9968, 0.0123], ["N", 0.6603, 0.1622, 0.0131], ["N", 0.8347, 0.502, 0.013], ["N", 0.0004, 0.8301, 0.0138], ["N", 0.9958, 0.3283, 0.0134], ["Ga", 0.166, 0.6652, 0.053], ["Ga", 0.3336, 0.0005, 0.0527], ["Ga", 0.1674, 0.1677, 0.0536], ["Ga", 0.3328, 0.4996, 0.0528], ["Ga", 0.4989, 0.8327, 0.053], ["Ga", 0.5002, 0.333, 0.0529], ["Ga", 0.6675, 0.6664, 0.0527], ["Ga", 0.8312, 0.0001, 0.0528], ["Ga", 0.6656, 0.1659, 0.0528], ["Ga", 0.8342, 0.501, 0.0527], ["Ga", 0.9999, 0.8317, 0.0533], ["Ga", 0.9994, 0.3328, 0.0529], ["N", 0.0, 0.5, 0.0662], ["N", 0.1667, 0.8333, 0.0662], ["N", 0.0, 0.0, 0.0662], ["N", 0.1667, 0.3333, 0.0662], ["N", 0.3333, 0.6667, 0.0662], ["N", 0.3333, 0.1667, 0.0662], ["N", 0.5, 0.5, 0.0662], ["N", 0.6667, 0.8333, 0.0662], ["N", 0.5, 0.0, 0.0662], ["N", 0.6667, 0.3333, 0.0662], ["N", 0.8333, 0.6667, 0.0662], ["N", 0.8333, 0.1667, 0.0662], ["Ga", 0.0, 0.5, 0.1062], ["Ga", 0.1667, 0.8333, 0.1062], ["Ga", 0.0, 0.0, 0.1062], ["Ga", 0.1667, 0.3333, 0.1062], ["Ga", 0.3333, 0.6667, 0.1062], ["Ga", 0.3333, 0.1667, 0.1062], ["Ga", 0.5, 0.5, 0.1062], ["Ga", 0.6667, 0.8333, 0.1062], ["Ga", 0.5, 0.0, 0.1062], ["Ga", 0.6667, 0.3333, 0.1062], ["Ga", 0.8333, 0.6667, 0.1062], ["Ga", 0.8333, 0.1667, 0.1062], ["N", 0.1667, 0.6667, 0.1192], ["N", 0.3333, 1.0, 0.1192], ["N", 0.1667, 0.1667, 0.1192], ["N", 0.3333, 0.5, 0.1192], ["N", 0.5, 0.8333, 0.1192], ["N", 0.5, 0.3333, 0.1192], ["N", 0.6667, 0.6667, 0.1192], ["N", 0.8333, 1.0, 0.1192], ["N", 0.6667, 0.1667, 0.1192], ["N", 0.8333, 0.5, 0.1192], ["N", 0.0, 0.8333, 0.1192], ["N", 1.0, 0.3333, 0.1192], ["Ga", 0.1667, 0.6667, 0.1592], ["Ga", 0.3333, 1.0, 0.1592], ["Ga", 0.1667, 0.1667, 0.1592], ["Ga", 0.3333, 0.5, 0.1592], ["Ga", 0.5, 0.8333, 0.1592], ["Ga", 0.5, 0.3333, 0.1592], ["Ga", 0.6667, 0.6667, 0.1592], ["Ga", 0.8333, 1.0, 0.1592], ["Ga", 0.6667, 0.1667, 0.1592], ["Ga", 0.8333, 0.5, 0.1592], ["Ga", 0.0, 0.8333, 0.1592], ["Ga", 1.0, 0.3333, 0.1592], ["N", 0.0, 0.5, 0.1723], ["N", 0.1667, 0.8333, 0.1723], ["N", 0.0, 0.0, 0.1723], ["N", 0.1667, 0.3333, 0.1723], ["N", 0.3333, 0.6667, 0.1723], ["N", 0.3333, 0.1667, 0.1723], ["N", 0.5, 0.5, 0.1723], ["N", 0.6667, 0.8333, 0.1723], ["N", 0.5, 0.0, 0.1723], ["N", 0.6667, 0.3333, 0.1723], ["N", 0.8333, 0.6667, 0.1723], ["N", 0.8333, 0.1667, 0.1723], ["Ga", 0.0, 0.5, 0.2123], ["Ga", 0.1667, 0.8333, 0.2123], ["Ga", 0.0, 0.0, 0.2123], ["Ga", 0.1667, 0.3333, 0.2123], ["Ga", 0.3333, 0.6667, 0.2123], ["Ga", 0.3333, 0.1667, 0.2123], ["Ga", 0.5, 0.5, 0.2123], ["Ga", 0.6667, 0.8333, 0.2123], ["Ga", 0.5, 0.0, 0.2123], ["Ga", 0.6667, 0.3333, 0.2123], ["Ga", 0.8333, 0.6667, 0.2123], ["Ga", 0.8333, 0.1667, 0.2123], ["N", 0.1667, 0.6667, 0.2254], ["N", 0.3333, 1.0, 0.2254], ["N", 0.1667, 0.1667, 0.2254], ["N", 0.3333, 0.5, 0.2254], ["N", 0.5, 0.8333, 0.2254], ["N", 0.5, 0.3333, 0.2254], ["N", 0.6667, 0.6667, 0.2254], ["N", 0.8333, 1.0, 0.2254], ["N", 0.6667, 0.1667, 0.2254], ["N", 0.8333, 0.5, 0.2254], ["N", 0.0, 0.8333, 0.2254], ["N", 1.0, 0.3333, 0.2254], ["H", 0.3333, 1.0, 0.2463], ["H", 0.1667, 0.1667, 0.2463], ["H", 0.3333, 0.5, 0.2463], ["H", 0.5, 0.8333, 0.2463], ["H", 0.6667, 0.6667, 0.2463], ["H", 0.6667, 0.1667, 0.2463], ["H", 0.8333, 0.5, 0.2463], ["H", 0.0, 0.8333, 0.2463], ["H", 1.0, 0.3333, 0.2463], ["O", 0.9653, 0.6366, 0.7656], ["Nb", 0.67, 0.3618, 0.6462], ["Nb", 0.4838, 0.634, 0.942], ["O", 0.3154, 0.2791, 0.8001], ["Nb", 0.104, 0.0083, 0.6477], ["O", 0.0384, 0.3487, 0.6664], ["O", 0.8281, 0.5863, 0.8185], ["O", 0.4721, 0.6025, 0.8592], ["O", 0.852, 0.171, 0.8691], ["O", 0.2527, 0.8832, 0.8165], ["O", 0.3234, 0.2181, 0.6112], ["Nb", 0.838, 0.5053, 0.7841], ["O", 0.0581, 0.2498, 0.8099], ["O", 0.3541, 0.8357, 0.9187], ["Si", 0.5962, 0.4435, 0.7346], ["Nb", 0.6302, 0.9941, 0.8476], ["Nb", 0.9219, 0.2825, 0.827], ["O", 0.9579, 0.9756, 0.6709], ["O", 0.233, 0.4678, 0.7088], ["Si", 0.403, 0.9815, 0.8008], ["O", 0.7868, 0.0844, 0.6664], ["O", 0.53, 0.1589, 0.9227], ["O", 0.3155, 0.1927, 0.9629], ["N", 0.4963, 0.9253, 0.8215], ["N", 0.9737, 0.5303, 0.7054], ["Nb", 0.9817, 0.3358, 0.6285], ["O", 0.1565, 0.8013, 0.6094], ["O", 0.4671, 0.9467, 0.9626], ["O", 0.0851, 0.1197, 0.9213], ["O", 0.5644, 0.9041, 0.7256], ["O", 0.1056, 0.9001, 0.9182], ["O", 0.3214, 0.2002, 0.9041], ["O", 0.1145, 0.6038, 0.653], ["Nb", 0.2802, 0.5195, 0.849], ["N", 0.4985, 0.9966, 0.8738], ["N", 0.802, 0.5406, 0.6612], ["O", 0.6998, 0.3587, 0.9638], ["O", 0.0739, 0.3996, 0.8568], ["O", 0.6442, 0.3603, 0.6092], ["O", 0.2773, 0.4995, 0.8107], ["Nb", 0.9064, 0.0941, 0.9004], ["O", 0.1861, 0.8148, 0.9637], ["O", 0.9105, 0.391, 0.7978], ["Nb", 0.3275, 0.5086, 0.7409], ["Nb", 0.1377, 0.5604, 0.6888], ["N", 0.8654, 0.1551, 0.612], ["O", 0.7672, 0.1173, 0.8194], ["O", 0.4919, 0.3009, 0.7185], ["O", 0.0008, 0.9981, 0.9669], ["Si", 0.3201, 0.8147, 0.9509], ["O", 0.8073, 0.189, 0.9623], ["O", 0.3463, 0.6715, 0.7519], ["O", 0.9927, 0.4909, 0.608], ["Si", 0.2133, 0.3426, 0.7969], ["O", 0.9889, 0.1691, 0.7155], ["O", 0.491, 0.4966, 0.962], ["O", 0.0386, 0.9947, 0.6122], ["Nb", 0.0119, 0.6787, 0.6315], ["O", 0.665, 0.8417, 0.6111], ["O", 0.7253, 0.654, 0.8692], ["O", 0.7243, 0.0442, 0.9137], ["O", 0.4737, 0.3386, 0.6597], ["Nb", 0.4633, 0.6722, 0.6329], ["O", 0.2833, 0.0588, 0.665], ["Nb", 0.3941, 0.2539, 0.8341], ["Nb", 0.6843, 0.0008, 0.6334], ["O", 0.5908, 0.1954, 0.6723], ["O", 0.1611, 0.8647, 0.8725], ["O", 0.3463, 0.5249, 0.6558], ["O", 0.8672, 0.6613, 0.6093], ["O", 0.6674, 0.4266, 0.7627], ["O", 0.1017, 0.5372, 0.9059], ["O", 0.8449, 0.8992, 0.9155], ["Nb", 0.933, 0.3968, 0.8865], ["O", 0.8066, 0.3116, 0.643], ["O", 0.2037, 0.3669, 0.7644], ["O", 0.7286, 0.541, 0.7146], ["O", 0.8094, 0.3393, 0.9169], ["O", 0.5067, 0.5209, 0.7408], ["O", 0.3134, 0.4559, 0.9223], ["Nb", 0.9739, 0.1547, 0.6808], ["O", 0.3909, 0.0147, 0.713], ["O", 0.045, 0.8146, 0.6573], ["N", 0.2758, 0.6841, 0.8551], ["N", 0.4806, 0.5184, 0.6136], ["Nb", 0.1645, 0.0318, 0.8877], ["O", 0.3499, 0.6947, 0.6093], ["Si", 0.613, 0.7046, 0.8752], ["O", 0.2987, 0.0969, 0.8553], ["Nb", 0.7668, 0.5204, 0.8542], ["O", 0.8576, 0.7041, 0.961], ["O", 0.6095, 0.781, 0.9632], ["O", 0.561, 0.0333, 0.6131], ["Nb", 0.953, 0.8678, 0.9401], ["O", 0.1623, 0.3575, 0.6123], ["Nb", 0.3446, 0.3584, 0.6359], ["Si", 0.8163, 0.3311, 0.9504], ["O", 0.0161, 0.0452, 0.8729], ["O", 0.8279, 0.368, 0.8501], ["O", 0.3057, 0.3409, 0.8509], ["Nb", 0.3988, 0.8631, 0.7332], ["O", 0.4014, 0.9447, 0.769], ["O", 0.8954, 0.552, 0.8827], ["O", 0.0057, 0.2873, 0.9121], ["O", 0.2702, 0.7303, 0.7039], ["Nb", 0.3088, 0.8668, 0.8531], ["Nb", 0.2632, 0.2637, 0.9344], ["Nb", 0.5356, 0.0128, 0.914], ["O", 0.155, 0.3275, 0.9619], ["Nb", 0.1383, 0.4746, 0.9388], ["O", 0.676, 0.8625, 0.8637], ["Nb", 0.4307, 0.1595, 0.6897], ["Si", 0.8416, 0.543, 0.6939], ["N", 0.311, 0.6507, 0.9583], ["O", 0.5533, 0.8372, 0.6549], ["O", 0.5824, 0.3765, 0.8485], ["O", 0.454, 0.1427, 0.8093], ["O", 0.1616, 0.2067, 0.6581], ["O", 0.5718, 0.6916, 0.9076], ["N", 0.989, 0.4621, 0.9602]]}, "definitions": "The barrier for holes is the channel's valence edge less the insulator's, and that for electrons is the insulator's conduction edge less the channel's. By our own rule, the glass's valence edge passes over one filled level for every 20 anions, which in oxides usually puts it 0.2 to 0.7 eV under the highest, and with nitrogen can put it further. Its conduction edge passes over up to as many empty levels that are spread over fewer than ten atoms.", "run_times": ["r²SCAN and HSE06 on the channel's crystal (4 atoms): 11 s on 16 vCPUs (Intel Xeon).", "melt, quench and vibrations of the glass with PET-MAD, 6 runs (102 atoms): 1,861 to 2,656 s each on 4 vCPUs (AMD EPYC).", "r²SCAN relaxation of the glass in the DFT code, 5 runs (102 atoms): 194 to 635 s each on 16 vCPUs (AMD EPYC).", "levels of the glass in the DFT code, once with HSE06 and twice with dielectric-dependent PBE0, 5 runs (102 atoms): 323 to 523 s each on 16 vCPUs (AMD EPYC).", "r²SCAN relaxation of the glass in the DFT code, with no result: 286 s on 16 vCPUs (AMD EPYC).", "melt and quench of the insulator on the channel with PET-MAD, 10 runs (288 atoms): 863 to 3,225 s each on 16 vCPUs (AMD EPYC, Intel Xeon).", "r²SCAN relaxation of the stack in the DFT code, 10 runs (378 atoms): 411 to 920 s each on 16 vCPUs (AMD EPYC, Intel Xeon)."]}